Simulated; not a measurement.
{"formula": "Ca2FeOsO6", "space_group": "P2_1/c", "property": "effective masses", "method": {"name": "r²SCAN+U without spin–orbit coupling or phonons, as the bare bands' conductivity masses, averaged over each edge's carriers at 300 K", "program": "The DFT code and BoltzTraP2 26.3.1"}, "notes": ["A carrier's mass is the harmonic mean over directions.", "The distance to the next band is the least at one k-point, among the states within 0.1 eV of the edge.", "A density-of-states mass is that of one band with both spins which would hold as many carriers.", "Spin–orbit coupling on its heavy atoms can change the masses markedly.", "The moments are held in their order, which a real crystal may have lost at 300 K. Another order, even of nearly the same energy, can halve or double a heavy mass.", "These masses can depend strongly on the U, and with the same U two codes differed by a quarter in one of our tests. Real carriers in such a crystal may hop as small polarons, which are left out.", "Coordinates of k are in the reciprocal axes of the conventional cell.", "The remaining notes are on the crystal's structure and ground state.", "With spin–orbit coupling a gap in r²SCAN+U is usually too narrow, so it needn't be nearer the real one than the gap without.", "The magnetic orders were compared without spin–orbit coupling, which is strong on Os, and can change which is lowest.", "r²SCAN+U can choose the wrong magnetic order, or give one to a crystal that really has none."], "caution": "Some of these results are doubtful; see the notes after them.", "structure": {"cell": {"a": 5.372, "b": 5.528, "c": 9.359, "beta": 125.01}, "sites": [["Ca", "4e", 0.2366, 0.0534, 0.7493], ["Fe", "2a", 0, 0, 0], ["Os", "2d", 0.5, 0, 0.5], ["O", "4e", 0.16, 0.2005, 0.4539], ["O", "4e", 0.2557, 0.7085, 0.4522], ["O", "4e", 0.3439, 0.0265, 0.2536]], "relaxed_in": "r²SCAN+U (U = 2.5 eV on Fe)", "starting_structure": "a calculated one from the Materials Project"}, "values": {"electron_mass_mₑ": 3.1, "electron_masses_by_direction_mₑ": {"along b": 2.1, "at 3° from the normal to the ab plane": 3.5, "at 3° from a": 4.7}, "electron_density_of_states_mass_mₑ": 1.9, "effective_density_of_conduction_states_at_300_K_per_cm3": 6.5e+19, "conduction_bottom_at": "zone-boundary point k = (0.5, 0, 0)", "distance_to_the_next_conduction_band_of_its_spin_eV": 0.02, "distance_to_the_conduction_bottom_of_the_other_spin_eV": 0.33, "hole_mass_mₑ": 3.0, "hole_masses_by_direction_mₑ": {"along b": 2.7, "at 21° from [101]": 2.8, "at 15° from [10−1]": 3.7}, "hole_density_of_states_mass_mₑ": 5.4, "effective_density_of_valence_states_at_300_K_per_cm3": 3.1e+20, "valence_top_at": "near k = (0.44, 0.42, −0.45)", "distance_to_the_next_valence_band_of_its_spin_eV": 0.0, "distance_to_the_valence_top_of_the_other_spin_eV": 1.26}, "ground_state": {"method": "r²SCAN+U", "program": "dft", "energy_above_hull_meV_per_atom": 0, "magnetic_order": "ferrimagnetic"}, "notes_on_the_results": {"notes": ["HSE06 puts the valence top at zone-boundary point k = (0.5, 0.5, −0.5), so the holes' masses may differ from these.", "The gap of these bands, 1.04 eV, is well under HSE06's, 2.23, but HSE06 can overstate the gaps of such compounds, so either may be the nearer.", "The remaining notes are on the crystal's structure and ground state.", "The crystal has moments on Os, which has no U, and in our tests on such compounds the gap in r²SCAN+U was typically a third of HSE06's."], "on_the_method": {"known_error": "We have no test on magnets or on bands as narrow as its electrons' and holes', whose masses depend strongly on the functional and the U, and whose real carriers often hop as small polarons."}}, "run_times": {"this_property": ["r²SCAN+U single point with band energies, 7 runs (20 atoms, 200 k-points, spin-polarised): from 17 s (bands at 1 k-point) to 90 s (bands at 320 k-points) on 16 vCPUs (AMD EPYC), summing to 5.1 min.", "BoltzTraP2, band interpolation and Boltzmann transport (20 atoms, 13 bands, 638 irreducible k-points): 48 s on 4 vCPUs (AMD EPYC).", "Together these used 84 vCPU-minutes."]}}